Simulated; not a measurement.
{"formula": "TaW14Mo", "space_group": "Cmmm", "property": "core-level shift in X-ray photoemission", "of": {"line": "W 4f", "reference": "tungsten, in space group 229"}, "method": {"name": "r²SCAN without spin–orbit coupling, with a core electron lifted to the Fermi level on one atom in a supercell of 48 atoms, and the valence electrons relaxed (ΔSCF). Our own script subtracts the reference crystal's result", "program": "VASP 6.6.1", "known_error": "In our tests on 43 lines of metals it missed the measured shifts by 0.3 eV on average, and Pd's and Pt's in intermetallics were about 0.6 too high."}, "notes": ["The sites of W are numbered as the structure lists them, and a value without a site is the mean over its atoms.", "A positive shift is a higher binding energy than the reference's. The initial-state part is from the level's depth in the ground state, and the screening part is positive where the hole is screened less well than in the reference. Satellites, vibrations and surfaces are left out.", "The level's depth is from the crystal's own cell, and the screening part from two runs of the supercell with the same settings, with the hole and without. There the hole's atom is a species of its own, and the others may have softer PAW files.", "The reference was calculated at its measured structure."], "values": {"binding_energy_from_the_fermi_level_eV": 31.29, "binding_energy_shift_eV": -0.11, "initial_state_part_eV": -0.11, "screening_part_eV": 0.0, "binding_energy_from_the_fermi_level_by_site_eV": {"W1": 31.36, "W2": 31.33, "W3": 31.19, "W4": 31.33, "W5": 31.31, "W6": 31.26}, "binding_energy_shift_by_site_eV": {"W1": -0.04, "W2": -0.07, "W3": -0.21, "W4": -0.07, "W5": -0.09, "W6": -0.14}, "initial_state_part_by_site_eV": {"W1": -0.05, "W2": -0.08, "W3": -0.19, "W4": -0.07, "W5": -0.09, "W6": -0.13}, "screening_part_by_site_eV": {"W1": 0.01, "W2": 0.01, "W3": -0.02, "W4": 0.0, "W5": 0.0, "W6": -0.01}, "counted_from": "the Fermi level", "reference_counted_from": "the Fermi level"}, "structure": {"cell": {"a": 6.347, "b": 8.978, "c": 8.981}, "sites": [["Ta", "2a", 0, 0, 0], ["W", "2c", 0.5, 0, 0.5], ["W", "2d", 0, 0, 0.5], ["W", "4e", 0.25, 0.25, 0], ["W", "4f", 0.25, 0.25, 0.5], ["W", "8n", 0, 0.2495, 0.2505], ["W", "8o", 0.2513, 0, 0.2519], ["Mo", "2b", 0.5, 0, 0]], "relaxed_in": "r²SCAN", "starting_structure": "a calculated one from the Alexandria database"}, "ground_state": {"method": "r²SCAN", "program": "our DFT code", "energy_above_hull_meV_per_atom": 4, "magnetic_order": "none"}, "run_times": {"this_property": ["VASP, r²SCAN ground state with its core levels, 2 runs: 26 s (1 atom, 24×24×24 k-mesh) and 7.0 min (16 atoms, 360 k-points) on 16 vCPUs (AMD EPYC).", "VASP, r²SCAN ΔSCF core-level binding energy from a ground state and a core-hole run, 7 runs: from 5.2 min (27 atoms, 4×4×4 k-mesh) to 21 min (48 atoms, 36 k-points) on 16 vCPUs, summing to 1.9 h.", "Together these used 32 vCPU-hours.", "Its runs, timed or not, include those on its reference."]}}